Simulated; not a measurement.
{"formula": "C10H10Cl2CuN2", "space_group": "P2_1/c", "property": "effective masses", "method": {"name": "r²SCAN+rVV10 without spin–orbit coupling or phonons, as the bare bands' conductivity masses, averaged over each edge's carriers at 300 K", "program": "The DFT code and BoltzTraP2 26.3.1"}, "notes": ["A carrier's mass is the harmonic mean over directions.", "The distance to the next band is the least at one k-point, among the states within 0.1 eV of the edge.", "The masses are averaged over magnetic domains.", "The moments are held in their order, which a real crystal may have lost at 300 K. Another order, even of nearly the same energy, can halve or double a heavy mass.", "Values are capped at 50 mₑ. A heavier mass is only rough, and the interpolation's noise can make it far too light.", "The remaining notes are on the crystal's structure and ground state.", "r²SCAN binds monovalent Cu in halides too weakly against divalent Cu and the metal, by 0.3 to 0.5 eV for each Cu atom in our tests against measurement. So it makes the real CuCl, CuBr and CuI unstable, and halides with less Cu too stable.", "Without a U, the gap in r²SCAN+rVV10 of a compound with moments on an open d shell can be several times too narrow.", "r²SCAN+rVV10 can choose the wrong magnetic order, or give one to a crystal that really has none."], "caution": "Some of these results are doubtful; see the notes after them.", "structure": {"cell": {"a": 3.738, "b": 8.433, "c": 17.158, "beta": 101.01}, "sites": [["N", "4e", 0.0672, 0.1713, 0.0814], ["H", "4e", 0.1231, 0.0561, 0.3968], ["H", "4e", 0.1615, 0.0082, 0.7439], ["H", "4e", 0.1734, 0.6603, 0.9982], ["H", "4e", 0.3091, 0.0155, 0.1672], ["H", "4e", 0.3921, 0.2183, 0.2766], ["Cu", "2a", 0, 0, 0], ["C", "4e", 0.0206, 0.5618, 0.88], ["C", "4e", 0.0495, 0.6806, 0.9367], ["C", "4e", 0.1391, 0.0975, 0.6979], ["C", "4e", 0.2226, 0.1372, 0.1565], ["C", "4e", 0.2663, 0.2502, 0.7163], ["Cl", "4e", 0.3139, 0.1477, 0.9219]], "relaxed_in": "r²SCAN+rVV10", "starting_structure": "a measured one from the Crystallography Open Database"}, "values": {"electron_mass_mₑ": 26, "electron_masses_by_direction_mₑ": {"along c": 11, "along b": 40, "normal to the bc plane": "over 50"}, "electron_density_of_states_mass_mₑ": 15, "effective_density_of_conduction_states_at_300_K_per_cm3": 1.4e+21, "distance_to_the_next_conduction_band_of_its_spin_eV": 0.0, "hole_mass_mₑ": 15, "hole_masses_by_direction_mₑ": {"at 4° from c": 7.8, "along b": 21, "at 4° from the normal to the bc plane": 34}, "hole_density_of_states_mass_mₑ": 8.4, "effective_density_of_valence_states_at_300_K_per_cm3": 6.1e+20, "distance_to_the_next_valence_band_of_its_spin_eV": 0.0}, "ground_state": {"method": "r²SCAN+rVV10", "program": "dft", "energy_above_hull_meV_per_atom": 238, "magnetic_order": "antiferromagnetic"}, "notes_on_the_results": {"notes": ["Electrons: 11.4 mₑ along c, 39.5 along b and 400 normal to the bc plane, with a harmonic mean of 26.0. Their density-of-states mass, with all bands and valleys, is 14.9 mₑ. At the edge's own wavevector, the next band of its spin lies 0.04 eV higher. Among the states within 0.1 eV of the edge, that vertical distance falls to zero.", "The gap of these bands, 1.54 eV, is well under HSE06's, 3.43, but HSE06 can overstate the gaps of such compounds, so either may be the nearer.", "The magnetic cell is twice as large as the crystal's primitive cell. That folds the bands, so the next band can be the same one, brought from another wavevector.", "The interpolation failed our checks on a uniform k-mesh of 75 points, so these masses are from one of 160, with any finer points near the band edges."], "on_the_method": {"known_error": "We have no test on magnets or on crystals of molecules or on bands as narrow as its electrons' and holes', whose masses depend strongly on the functional, and whose real carriers often hop as small polarons."}}, "run_times": {"this_property": ["r²SCAN+rVV10 single point with band energies, 18 runs (100 atoms, 48 k-points, spin-polarised): from 52 s (bands at 8 k-points) to 4.8 min (bands at 160 k-points) on 16 vCPUs, summing to 63 min.", "BoltzTraP2, band interpolation and Boltzmann transport, 2 runs (100 atoms, 16 bands): 6 s (218 irreducible k-points) and 15 s (1,370 irreducible k-points) on 4 vCPUs (AMD EPYC).", "Together these used 17 vCPU-hours."]}}